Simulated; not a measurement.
{"formula": "TaPd4Pt", "space_group": "C2/m", "property": "relaxed structure and formation energy", "method": {"name": "r²SCAN", "program": "dft", "known_error": "On alloys and other crystals with few anions or none in our tests, it missed measured formation enthalpies by 0.05 eV per atom and volumes by 1.5% on average. Its competing phases and elements may have used any of our builds. Put on one zero, their energies agreed within 0.13 meV per atom in nine of ten, but about one magnetic run in fifty ended in another state."}, "notes": ["A learned potential took the relaxation's first steps, and DFT finished it. No distortion of lower symmetry was looked for, except any that an order of spins or orbitals brings, so the crystal may be unstable against one.", "The values with spin–orbit coupling rest on a further run, with no atom moved. All the others leave it out.", "The hull is built from a list of measured and predicted phases of these elements, in the same method. Most of those were relaxed by a learned potential and then loosely by DFT, which in a few left the potential's cell as it was.", "In our tests the cohesive energies of 22 transition metals missed by 0.4 eV per atom on average, and a compound carries its elements' errors in proportion.", "The states at the Fermi level are averaged over about 0.1 eV.", "A label such as Pd1 counts that element's sites, in the structure's order.", "The formation energy is relative to bcc Ta, fcc Pd (ferromagnetic in r²SCAN, unlike the real metal; the moments lower that metal by about 10 meV per Pd atom) and fcc Pt.", "Our list of phases has no other structure of this formula, so none was compared."], "structure": {"cell": {"a": 4.848, "b": 8.34, "c": 4.794, "beta": 109.96}, "sites": [["Ta", "2a", 0, 0, 0], ["Pd", "4g", 0, 0.3342, 0], ["Pd", "4h", 0, 0.1643, 0.5], ["Pt", "2d", 0, 0.5, 0.5]], "relaxed_in": "r²SCAN", "before_relaxation": {"source": "a calculated one from the Alexandria database", "space_group": "C2/m", "cell": {"a": 4.893, "b": 8.418, "c": 4.836, "beta": 110.03}, "sites": [["Ta", "2a", 0, 0, 0], ["Pd", "4g", 0, 0.3344, 0], ["Pd", "4h", 0, 0.1642, 0.5], ["Pt", "2d", 0, 0.5, 0.5]]}}, "values": {"formation_energy_eV_per_atom": -0.373, "energy_above_hull_meV_per_atom": 101, "cohesive_energy_eV_per_atom": 5.38, "band_gap_eV": 0.0, "states_at_fermi_level_per_eV_per_atom": 0.71, "unenhanced_sommerfeld_coefficient_mJ_per_K2_per_mol_of_atoms": 1.66, "density_g_per_cm3": 14.62, "volume_Å3_per_atom": 15.18, "magnetic_order": "none", "formation_energy_with_spin_orbit_eV_per_atom": -0.37, "band_gap_with_spin_orbit_eV": 0.0, "states_at_fermi_level_with_spin_orbit_per_eV_per_atom": 0.71, "dimensions_of_bonding": 3, "is_polar": false, "nearest_neighbours_Å": {"Pd–Pd": 2.74, "Ta–Pd": 2.76, "Ta–Pt": 2.77}, "neighbours": {"Ta": "10 Pd (4 at 2.76 and 6 at 2.79 Å) and 2 Pt at 2.77 Å [cuboctahedron]", "Pd1": "7 Pd (3 at 2.77, 2 at 2.78 and 2 at 2.80 Å), 2 Pt at 2.77 Å and 3 Ta at 2.79 Å [cuboctahedron]", "Pd2": "7 Pd at 2.74 to 2.81 Å, 2 Ta at 2.76 Å and 3 Pt (2 at 2.78 and 1 at 2.80 Å) [cuboctahedron]", "Pt": "2 Ta at 2.77 Å and 10 Pd (4 at 2.77, 4 at 2.78 and 2 at 2.80 Å) [cuboctahedron]"}, "lowest_mixture_of_other_formulas": [{"formula": "TaPd8", "space_group": "I4/mmm", "share_of_atoms": 0.5, "formation_energy_eV_per_atom": -0.328, "structure_is_from": "OQMD"}, {"formula": "TaPdPt2", "space_group": "P2_1/m", "share_of_atoms": 0.333, "formation_energy_eV_per_atom": -0.73, "structure_is_from": "our own calculations"}, {"formula": "TaPd5", "space_group": "Cmmm", "share_of_atoms": 0.167, "formation_energy_eV_per_atom": -0.4, "structure_is_from": "Alexandria"}], "energy_above_that_mixture_meV_per_atom": 101}, "notes_on_the_results": {"notes": ["No lower state came from starting with parallel or opposed spins."]}, "run_times": {"relaxation_and_ground_state": ["The learned potential PET-MAD, first guess at the structure, which DFT may not use (6 atoms): 10 s on 4 vCPUs (AMD EPYC).", "r²SCAN single point, 9 runs (6 atoms): from 12 s (96 k-points, spin-polarised) to 36 s (972 k-points) on 4 vCPUs (Intel Xeon), summing to 2.8 min.", "r²SCAN single point, 5 runs (12 atoms, spin-polarised, light settings): from 8 s (225 k-points) to 27 s (224 k-points) on 16 vCPUs, summing to 92 s.", "r²SCAN relaxation, 2 runs (6 atoms): 14 s (8×8×8 k-mesh, 6 steps) and 15 s (972 k-points, 4 steps) on 16 vCPUs (Intel Xeon).", "r²SCAN single point with band energies (6 atoms, 8×8×8 k-mesh, bands at 654 k-points): 8 s on 16 vCPUs (AMD EPYC).", "r²SCAN single point with density of states (6 atoms, 6×6×6 k-mesh, 12×12×12 k-mesh for the density of states): 7 s on 16 vCPUs (AMD EPYC).", "r²SCAN+SOC single point with density of states (6 atoms, 6×6×6 k-mesh, 12×12×12 k-mesh for the density of states): 32 s on 16 vCPUs (Intel Xeon).", "Together these used 57 vCPU-minutes."]}}